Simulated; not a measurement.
{"formula": "RbLiCl2", "space_group": "Cmcm", "property": "phonon spectrum", "method": {"name": "harmonic phonons by finite displacements in r²SCAN+rVV10", "program": "The DFT code for the forces and phonopy 4.13 for the interpolation, with our own scripts for the force constants and sums", "known_error": "In our tests of r²SCAN on insulators without moments, the highest optical frequency at Γ, without any longitudinal shift, was typically 1.3% from the measured one (91 crystals) and the entropy at 298 K 1.2% (62), with nine in ten within about 6 and 4%, but one soft polar mode was 30% too low."}, "notes": ["The force constants are from frozen waves at 12 distinct wavevectors, on a superlattice that is at least 14 Å across.", "The LO–TO splitting is from Born charges and ε∞ found by perturbation theory with r²SCAN.", "The optical frequencies at Γ are without the shift of the longitudinal modes.", "The sums over the modes are given whether or not the crystal survives to each temperature, and leave out anharmonicity and thermal expansion.", "An instability between the calculated wavevectors could be missed, as could a weak one to a uniform strain.", "The Debye temperature is that of a Debye spectrum with the same mean frequency, and can lie far from the usual one, which rests on the sound waves.", "The dispersion's lines are in the reciprocal axes of the conventional cell, and run from Γ up to the wave that doubles the primitive cell. A point with * is interpolated, which is least sure for the lowest branches, and can make a real mode imaginary. At ζ = 0 the longitudinal modes have their shift for that direction.", "Wavevectors q are in the reciprocal axes of the conventional cell. After ≡ comes the shortest equivalent one.", "The remaining notes are on the crystal's structure and ground state.", "The gap of a halide in r²SCAN+rVV10 is typically 25 to 35% too narrow, by our tests."], "structure": {"cell": {"a": 4.09, "b": 14.351, "c": 7.098}, "sites": [["Rb", "4c", 0, 0.3705, 0.25], ["Li", "4c", 0, 0.1046, 0.25], ["Cl", "4a", 0, 0, 0], ["Cl", "4c", 0, 0.6907, 0.25]], "relaxed_in": "r²SCAN+rVV10", "starting_structure": "a calculated one from the Materials Project"}, "values": {"has_imaginary_modes": false, "highest_frequency_cm-1": 425, "optical_frequencies_at_gamma_cm-1": [32, 64, 71, 80, 88, 101, 101, 103, 115, 121, 123, 134, 138, 166, 205, 305, 309, 355, 368, 381, 392], "highest_longitudinal_frequency_at_gamma_cm-1": 425, "frequencies_at_zone_boundary_cm-1": {"q = (1, 0, 0) ≡ (0, 1, 0)": [19, 50, 52, 61, 64, 66, 68, 76, 86, 93, 101, 102, 124, 127, 139, 157, 168, 213, 305, 309, 356, 368, 401, 418], "q = (0, 0, 1/2)": [38, 38, 45, 45, 60, 60, 83, 83, 102, 102, 115, 115, 121, 121, 154, 154, 177, 177, 307, 307, 377, 377, 392, 392], "q = (1/2, 1/2, 0)": [39, 55, 58, 70, 73, 74, 79, 93, 104, 114, 123, 124, 128, 137, 156, 169, 172, 207, 343, 349, 357, 358, 362, 362], "q = (1/2, 1/2, 1/2)": [46, 46, 70, 70, 73, 73, 83, 83, 118, 118, 124, 124, 147, 147, 153, 153, 185, 185, 344, 344, 354, 354, 367, 367], "q = (1, 0, 1/2) ≡ (0, 1, 1/2)": [47, 47, 58, 58, 61, 61, 86, 86, 87, 87, 120, 120, 121, 121, 152, 152, 176, 176, 307, 307, 374, 374, 393, 393]}, "dispersion_cm-1": {"(ζ, 0, 0)": {"ζ = 0": [0, 0, 0, 32, 64, 71, 80, 88, 101, 103, 104, 115, 121, 134, 138, 140, 166, 205, 309, 355, 368, 369, 381, 392], "ζ = 1/4*": [39, 51, 51, 54, 66, 81, 82, 83, 109, 113, 114, 117, 129, 131, 138, 155, 164, 203, 326, 356, 360, 365, 372, 377], "ζ = 1/2*": [39, 58, 60, 68, 71, 72, 79, 95, 104, 118, 120, 124, 129, 137, 155, 169, 172, 207, 344, 347, 357, 359, 362, 362], "ζ = 3/4*": [39, 40, 49, 55, 59, 65, 75, 88, 111, 117, 117, 122, 133, 134, 146, 152, 162, 205, 327, 331, 356, 365, 378, 391], "ζ = 1": [19, 50, 52, 61, 64, 66, 68, 76, 86, 93, 101, 102, 124, 127, 139, 157, 168, 213, 305, 309, 356, 368, 401, 418]}, "(0, ζ, 0)": {"ζ = 0": [0, 0, 0, 32, 64, 71, 80, 88, 101, 101, 103, 121, 123, 134, 135, 138, 167, 216, 305, 309, 355, 369, 392, 425], "ζ = 1/4*": [8, 16, 22, 33, 64, 70, 79, 85, 101, 101, 102, 122, 123, 127, 135, 145, 167, 216, 304, 310, 355, 368, 393, 425], "ζ = 1/2*": [14, 32, 38, 44, 64, 69, 75, 78, 95, 101, 102, 116, 123, 125, 137, 151, 167, 214, 303, 311, 355, 368, 396, 422], "ζ = 3/4*": [18, 45, 45, 62, 63, 67, 70, 72, 89, 101, 102, 103, 124, 127, 138, 155, 168, 213, 304, 310, 355, 368, 399, 419], "ζ = 1": [19, 50, 52, 61, 64, 66, 68, 76, 86, 93, 101, 102, 124, 127, 139, 157, 168, 213, 305, 309, 356, 368, 401, 418]}, "(0, 0, ζ)": {"ζ = 0": [0, 0, 0, 58, 64, 71, 80, 88, 101, 101, 103, 115, 123, 124, 138, 151, 166, 205, 305, 309, 369, 381, 392, 401], "ζ = 1/8*": [9, 12, 21, 57, 65, 69, 80, 87, 101, 101, 104, 116, 122, 124, 140, 152, 165, 203, 305, 309, 369, 382, 391, 401], "ζ = 1/4*": [18, 24, 39, 54, 63, 66, 80, 85, 101, 102, 107, 118, 121, 123, 144, 157, 163, 197, 305, 308, 370, 385, 387, 399], "ζ = 3/8*": [28, 35, 47, 52, 55, 65, 82, 83, 102, 102, 111, 118, 120, 122, 149, 159, 166, 188, 306, 308, 373, 382, 388, 396], "ζ = 1/2": [38, 38, 45, 45, 60, 60, 83, 83, 102, 102, 115, 115, 121, 121, 154, 154, 177, 177, 307, 307, 377, 377, 392, 392]}}, "density_of_states": {"bin_width_cm-1": 25, "percent_of_modes": [1, 8, 16, 9, 15, 12, 9, 3, 2, 0, 0, 0, 3, 5, 11, 5, 1]}, "mean_frequency_cm-1": 168, "mean_frequency_by_element_cm-1": {"Rb": 75, "Li": 333, "Cl": 132}, "debye_temperature_of_the_mean_frequency_K": 322, "widest_gap_cm-1": 87, "branch_groups": [{"branches": 18, "range_cm-1": [0, 216], "kinetic_energy_percent": {"Cl": 63, "Rb": 33}}, {"branches": 6, "range_cm-1": [303, 425], "kinetic_energy_percent": {"Li": 89, "Cl": 10}}], "zero_point_energy_meV_per_atom": 31.3, "vibrational_free_energy_meV_per_atom": {"50 K": 30, "100 K": 25, "200 K": 2, "298 K": -32, "600 K": -177, "1000 K": -429}, "vibrational_entropy_J_per_K_mol_atoms": {"50 K": 6.0, "100 K": 15.1, "200 K": 28.3, "298 K": 37.2, "600 K": 53.9, "1000 K": 66.5}, "isochoric_heat_capacity_J_per_K_mol_atoms": {"50 K": 9.7, "100 K": 16.3, "200 K": 21.4, "298 K": 23.1, "600 K": 24.5, "1000 K": 24.8}, "isochoric_specific_heat_at_298_K_J_per_g_K": 0.567, "mean_on_site_force_constant_N_per_m": {"Rb": 34, "Li": 48, "Cl": 46}, "rms_displacement_along_one_axis_at_298_K_Å": {"Rb": 0.159, "Li": 0.155, "Cl": 0.163}, "rms_displacement_along_one_axis_at_0_K_Å": {"Rb": 0.056, "Li": 0.093, "Cl": 0.068}, "rms_displacement_by_axis_at_298_K_Å": {"Rb": {"a": 0.137, "b": 0.146, "c": 0.189}, "Li": {"a": 0.158, "b": 0.15, "c": 0.157}, "Cl": {"a": 0.15, "b": 0.152, "c": 0.185}}}, "ground_state": {"method": "r²SCAN+rVV10", "program": "dft", "energy_above_hull_meV_per_atom": 0, "magnetic_order": "none"}, "notes_on_the_results": {"notes": ["The zone's boundary is listed only where a wave doubles the cell. The softest mode there has 73% of its kinetic energy on Rb and 24% on Cl, and moves the atoms mostly along c. Rb moves furthest."]}, "run_times": {"this_property": ["r²SCAN+rVV10 single point, 39 runs: from 11 s (8 atoms, 48 k-points) to 27 s (16 atoms, 24 k-points) on 4 vCPUs (AMD EPYC), summing to 12 min.", "r²SCAN+rVV10 single point, 32 runs: from 9 s (24 atoms, 16 k-points) to 37 s (48 atoms, 8 k-points) on 16 vCPUs (AMD EPYC), summing to 9.3 min.", "r²SCAN DFPT permittivity and Born charges with their ground state (8 atoms, 48 k-points, further k-points of its own for the field's response): 15 s on 4 vCPUs (AMD EPYC).", "phonopy, phonon spectrum and thermal properties from given force constants (8 atoms): 3 s on 4 vCPUs (AMD EPYC).", "phonopy, phonon density of states from given force constants (8 atoms): 2 s on 4 vCPUs (AMD EPYC).", "phonopy, phonon dispersion from given force constants (8 atoms): 2 s on 4 vCPUs (AMD EPYC).", "Together these used 3.3 vCPU-hours."]}}